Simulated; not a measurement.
{"formula": "BaPbSn", "space_group": "P3m1", "property": "Bader charges", "method": {"name": "r²SCAN, with Bader's analysis of the density", "program": "our DFT code", "known_error": "In our tests on over 100 crystals, our DFT code's and VASP's mean charges of an element differed by 0.01 e in the median, and by about 0.3 e at most, in perchlorates, where our DFT code's match a calculation with all the electrons."}, "notes": ["A Bader charge is not an oxidation state: in a salt it's usually smaller, and in an alloy it also counts how the atoms share the space.", "Our own script averages the atoms' charges, and gives any maximum of the density on a bond between two like atoms of a non-metal or metalloid to those atoms.", "The values leave out spin–orbit coupling.", "The remaining notes are on the crystal's structure and ground state.", "Without spin–orbit coupling, the gap in r²SCAN of a compound of Pb, Bi or Po can be far wider than the real one, as it is in PbTe and Bi₂Te₃.", "With spin–orbit coupling a gap in r²SCAN is usually too narrow, so it needn't be nearer the real one than the gap without."], "values": {"mean_charges_e": {"Ba": 1.24, "Pb": -0.58, "Sn": -0.65}, "mean_basin_volumes_Å3": {"Ba": 30.8, "Pb": 40.3, "Sn": 40.1}}, "structure": {"cell": {"a": 4.82, "c": 5.527}, "sites": [["Ba", "1a", 0, 0, 0], ["Pb", "1b", "1/3", "2/3", 0.3974], ["Sn", "1c", "2/3", "1/3", 0.6171]], "relaxed_in": "r²SCAN", "starting_structure": "a calculated one from the Alexandria database"}, "ground_state": {"method": "r²SCAN", "program": "our DFT code", "energy_above_hull_meV_per_atom": 7, "magnetic_order": "none"}, "run_times": {"this_property": ["Our DFT code, r²SCAN single point with Bader charges (3 atoms, 448 k-points): 15 s on 4 vCPUs (Intel Xeon)."]}}